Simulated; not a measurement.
{"formula": "ZrMnSi2", "space_group": "Immm", "property": "plasma frequency and Fermi velocity", "method": {"name": "r²SCAN", "program": "The DFT code and BoltzTraP2 26.3.1", "known_error": "In our tests on 28 metals, its plasma frequencies missed the measured ones by 13% in the median and were mostly too high, most of all in the magnets Fe and FeSn, at 1.7 and 2.6 times the measured."}, "notes": ["BoltzTraP2 interpolated the bands from 2592 irreducible k-points. The sums over the Fermi surface are at 300 K, without spin–orbit coupling. The plasma frequency is Drude's, unscreened. All electrons are taken to have one mean free path λ, which isn't calculated. Correlations that make electrons heavier are left out.", "These are the figures of the magnetic order that is given, and can change much with that order.", "The remaining notes are on the crystal's structure and ground state.", "r²SCAN can give a metal moments that are too large, or that the real one lacks, and can choose the wrong order."], "values": {"plasma_frequency_eV": 1.72, "rms_fermi_velocity_1e5_m_per_s": 2.12, "resistivity_times_mean_free_path_1e-16_ohm_m2": 39.0, "lowest_plasma_frequency_eV": 1.58, "highest_plasma_frequency_eV": 1.96, "resistivity_times_mean_free_path_along_best_axis_1e-16_ohm_m2": 34.2, "resistivity_times_mean_free_path_along_worst_axis_1e-16_ohm_m2": 43.5}, "structure": {"cell": {"a": 5.163, "b": 7.913, "c": 17.412}, "sites": [["Zr", "4i", 0, 0, 0.1408], ["Zr", "8l", 0, 0.2571, 0.4055], ["Mn", "4g", 0, 0.2518, 0], ["Mn", "8k", 0.25, 0.25, 0.25], ["Si", "4e", 0.2593, 0, 0], ["Si", "4f", 0.2601, 0.5, 0], ["Si", "4i", 0, 0, 0.2977], ["Si", "4j", 0.5, 0, 0.2117], ["Si", "8l", 0, 0.3518, 0.1384]], "relaxed_in": "r²SCAN", "starting_structure": "a measured one from the Crystallography Open Database"}, "ground_state": {"method": "r²SCAN", "program": "dft", "energy_above_hull_meV_per_atom": 8, "magnetic_order": "antiferromagnetic"}, "notes_on_the_results": {"notes": ["The plasma frequency is 1.96 eV along a, 1.61 along c and 1.58 along b, with a root mean square of 1.72. On their own k-mesh, these sums have 0.37 states per eV and atom at the Fermi level.", "The resistivity times λ is 34.2 × 10⁻¹⁶ Ω m² along a, 40.7 along b and 43.5 along c, with a harmonic mean of 39.0."]}, "run_times": {"this_property": ["r²SCAN single point with band energies, 30 runs (48 atoms, 140 k-points, spin-polarised): from 1.7 min (bands at 32 k-points) to 6.1 min (bands at 236 k-points) on 16 vCPUs (AMD EPYC), summing to 2.3 h.", "BoltzTraP2, band interpolation and Boltzmann transport, 6 runs (48 atoms): from 3 s (32 bands, 32 irreducible k-points) to 50 s (32 bands, 2,592 irreducible k-points) on 4 vCPUs (AMD EPYC), summing to 79 s.", "Together these used 36 vCPU-hours."]}}